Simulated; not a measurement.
{"subject": "Ge with S on 0.781% of the Ge sites (3.4×10²⁰ cm⁻³)", "series": ["Dopants on 0.781% of the Ge sites of Ge (3.4×10²⁰ cm⁻³)", "S in Ge"], "host": {"name": "Ge", "space_group": "Fd-3m", "conventional_vectors_ang": {"a": [5.676, 0.0, 0.0], "b": [0.0, 5.676, 0.0], "c": [0.0, 0.0, 5.676]}, "about": "Its lattice was relaxed beforehand in our DFT code, with r²SCAN. Its conduction edge is taken at L, whose valleys hold nearly all of its electrons, though at this lattice most of these methods put the valley at Γ a little lower.", "conduction_edge_at": "L", "valence_edge_at": "Γ"}, "cell": {"about": "One neutral dopant in a periodic cell with the undoped lattice, so the dopants form an ordered array, all of them substitutional, with no pairs, clusters or compensating defects. It doesn't show whether so much can be dissolved, or how much of it would be active in a real sample. In particular, one neutral dopant can't form a negative DX centre by taking another's electron.", "formula": "Ge127S", "nearest_dopants_apart_ang": 16.1, "vectors_ang": [[0.0, 11.353, 11.353], [11.353, 0.0, 11.353], [11.353, 11.353, 0.0]]}, "structure": {"method": "r²SCAN in VASP 6.6.1 (our patched build), on a k-mesh of 3×3×3, through Γ, with our own optimiser. PBEsol first relaxed 6 starts with no symmetry in a cell of 64 atoms: the dopant on its site, with its neighbours moved out or in, with a bond broken in either of two ways, and shaken. r²SCAN then relaxed the lowest few there, each with the symmetry that it nearly had, and the best once more with no symmetry and a bond stretched. The lowest, and up to three others that might be lower at this concentration, were then relaxed in this cell. A form with less symmetry is taken only if it's lower by about 0.03 eV. In r²SCAN, a dopant whose valence differs from the replaced atom's began with a moment, and unless one is given lost it, or was lower without it. A hybrid's own relaxation, which wasn't run, might trap a carrier that this leaves free.", "known_error": "The search can miss a lower form for a dopant with two or more spare electrons. ", "site": "Ge site, beside 4 Ge", "point_group": "-43m", "keeps_the_site's_symmetry": true, "dopant's_move_ang": 0.0, "bonds_ang": ["Ge 2.537", "Ge 2.537", "Ge 2.537", "Ge 2.537"], "the_replaced_atom's_bonds_ang": ["Ge 2.458", "Ge 2.458", "Ge 2.458", "Ge 2.458"], "atoms_near_the_dopant_ang": ["S 0.000 0.000 0.000", "Ge -1.464 1.464 1.465", "Ge 1.465 -1.465 1.465", "Ge -1.464 -1.465 -1.465", "Ge 1.465 1.464 -1.465", "Ge 2.844 2.844 0.017", "Ge -2.844 -2.844 0.017", "Ge 2.844 0.017 2.844", "Ge -0.017 -2.844 2.844", "Ge -2.844 0.017 -2.844", "Ge -0.017 2.844 -2.844", "Ge 0.017 2.844 2.844", "Ge -2.844 -0.017 2.844", "Ge -2.844 2.844 -0.017", "Ge 0.017 -2.844 -2.844", "Ge 2.844 -0.017 -2.844", "Ge 2.844 -2.844 -0.017"]}, "lattice_strain": {"method": "r²SCAN in VASP 6.6.1 (our patched build): the doped cell's stress, less the undoped cell's and corrected for the plane waves' cutoff and the forces left on its atoms, over the host's stiffness. This is the strain that would free the cell, to first order, averaged over the dopant's orientations. It includes the free carriers' own effect. The bands below are at the undoped lattice, and the gap's further change is the undoped host's under this strain, in r²SCAN.", "known_error": "Against measured lattices, for 17 dopants in Si, Ge, diamond, GaAs, GaSb and two oxides, the median error in the strain over the dopants' density was 0.25 Å³, or 9%, with every sign right, which passed our check. In those oxides, Nb's in SrTiO₃ was 1% too large, and Sn's in In₂O₃ 37% too small. It has no layered host.", "mean_linear_strain_percent": 0.093, "linear_strain_over_the_dopants'_density_ang3": 2.72, "gap's_further_change_eV": -0.009}, "bands": {"method": "Each method is a self-consistent run in VASP 6.6.1 (our patched build) on the structure above, with a Gaussian smearing of 0.08 eV and no spin–orbit coupling. Our own script unfolds its orbitals by projecting them on the host's Bloch states. A doped cell's band edge is where most of the weight of the host's edge state has gone, so the dopant's own states may lie in the gap beyond it. Where the dopant splits degenerate states, an edge or valley is the mean of those that fold onto one k-point of the cell. Changes are from the same cell with no dopant, and an edge's own shift is against the mean potential at the cores of the host's atoms beyond the dopant's neighbours. A share on an atom is that of the weight within all the atoms' spheres. Carriers count as free where over half of their orbital (or 35%, if that gives a whole number of them) lies on the host's few states nearest the edge, or nearly all on its nearest dozen, and the edge itself holds some. Two filled orbitals that share one such state evenly count as one. The plane waves reach 330 eV, with the PAW files Ge_GW and S_GW. Levels are from the doped cell's valence edge, and their ranges are over the k-points that were run. The dopant's own are the states with over a quarter of their weight on it, within the energies that were looked at. For these levels, an edge that isn't well defined is taken as the undoped cell's, aligned by the potential at the cores, or, in a cell with no free carriers or partly filled band, as its lowest empty level, if that is higher.", "known_error": "Which of a dopant's carriers are bound, and its own levels, weren't checked against measurements, and one dopant in a cell can't be a mixture of charge states. Mo on 6.25% of In₂O₃'s In sites has no free electrons here in HSE06, though measured Mo-doped films have 2 to 5×10²⁰ cm⁻³. In our tests on F in ZnO and Al in Si, a cutoff of 620 eV with finer grids moved the meta-GGAs' change of gap, Fermi level and mass by at most 1%. For Al in 54 atoms of Si, a finer k-mesh moved HSE06's by 3%, 1% and under 1%. The array's shape matters. For 147 dopants in two shapes of cell, scaled to one concentration, r²SCAN's change of gap differed by a median of 0.012 eV (28% of it), and for one in ten by over 0.04 eV, or more than its own size.", "HSE06, a screened hybrid": {"k_mesh": "2×2×2, through Γ", "spin": "It was run without spin.", "outcome": "The dopant mixes so strongly with the host's conduction band that its electrons are neither clearly free nor clearly bound, so they are given no number, Fermi level or mass.", "undoped_gap_eV": 0.736, "conduction_edge": {"note": "It isn't well defined, since the dopant spreads its weight over levels that lie well apart.", "split_between": [{"shift_eV": -0.762, "weight_percent": 8}, {"shift_eV": -0.047, "weight_percent": 79}, {"shift_eV": 0.216, "weight_percent": 9}]}, "valence_edge": {"shift_eV": -0.059, "weight_kept_percent": 96, "on_the_dopant_percent": 0.7}, "next_valleys": [{"band": "conduction", "at": "Γ", "from_the_edge_when_undoped_eV": -0.041, "change_eV": null}, {"band": "conduction", "at": "0.81 of the way from Γ to X", "from_the_edge_when_undoped_eV": 0.322, "change_eV": null}], "impurity_bands_in_the_gap": [{"range_at_its_few_k_points_eV": [0.03, 0.83], "on_the_dopant_percent": 10, "on_its_neighbours_percent": 34, "can_hold_electrons": 2}], "energies_looked_at_eV": [-1.0, 2.6], "notes": ["Its k-mesh is too coarse to give a wide band's mean level or filling, and may part one such band into several entries.", "In this method the undoped conduction band has another state 0.03 eV further into the gap than the edge that is followed, and so a narrower gap than is given."]}, "r²SCAN, a meta-GGA": {"k_mesh": "5×5×5, through Γ", "spin": "It was started with a moment, and lost it.", "outcome": "The dopant mixes so strongly with the host's conduction band that its electrons are neither clearly free nor clearly bound, so they are given no number, Fermi level or mass.", "undoped_gap_eV": 0.448, "gap_change_eV": -0.026, "conduction_edge": {"shift_eV": -0.081, "weight_kept_percent": 89, "on_the_dopant_percent": 1.3, "split_between": [{"shift_eV": -0.612, "weight_percent": 9}, {"shift_eV": -0.021, "weight_percent": 74}, {"shift_eV": 0.219, "weight_percent": 9}]}, "valence_edge": {"shift_eV": -0.055, "weight_kept_percent": 96, "on_the_dopant_percent": 0.8}, "next_valleys": [{"band": "conduction", "at": "Γ", "from_the_edge_when_undoped_eV": -0.062, "change_eV": -0.026}, {"band": "conduction", "at": "0.81 of the way from Γ to X", "from_the_edge_when_undoped_eV": 0.346, "change_eV": 0.126}], "notes": ["In this method the undoped conduction band has another state 0.06 eV further into the gap than the edge that is followed, and so a narrower gap than is given."]}, "TASK, a meta-GGA made for band gaps": {"k_mesh": "5×5×5, through Γ", "spin": "It was started with a moment, and lost it.", "outcome": "The dopant mixes so strongly with the host's conduction band that its electrons are neither clearly free nor clearly bound, so they are given no number, Fermi level or mass.", "undoped_gap_eV": 0.785, "gap_change_eV": -0.034, "conduction_edge": {"shift_eV": -0.092, "weight_kept_percent": 88, "on_the_dopant_percent": 1.6, "split_between": [{"shift_eV": -0.671, "weight_percent": 8}, {"shift_eV": -0.027, "weight_percent": 73}, {"shift_eV": 0.213, "weight_percent": 9}]}, "valence_edge": {"shift_eV": -0.058, "weight_kept_percent": 97, "on_the_dopant_percent": 0.8}, "next_valleys": [{"band": "conduction", "at": "Γ", "from_the_edge_when_undoped_eV": -0.077, "change_eV": -0.018}, {"band": "conduction", "at": "0.81 of the way from Γ to X", "from_the_edge_when_undoped_eV": 0.439, "change_eV": 0.112}], "notes": ["In this method the undoped conduction band has another state 0.08 eV further into the gap than the edge that is followed, and so a narrower gap than is given."]}, "LAK, a meta-GGA made for gaps and bonding": {"k_mesh": "5×5×5, through Γ", "spin": "It was started with a moment, and lost it.", "outcome": "The dopant mixes so strongly with the host's conduction band that its electrons are neither clearly free nor clearly bound, so they are given no number, Fermi level or mass.", "undoped_gap_eV": 0.754, "conduction_edge": {"note": "It isn't well defined, since the dopant spreads its weight over levels that lie well apart.", "split_between": [{"shift_eV": -0.652, "weight_percent": 8}, {"shift_eV": -0.02, "weight_percent": 81}, {"shift_eV": 0.211, "weight_percent": 8}]}, "valence_edge": {"shift_eV": -0.052, "weight_kept_percent": 97, "on_the_dopant_percent": 0.7}, "next_valleys": [{"band": "conduction", "at": "Γ", "from_the_edge_when_undoped_eV": 0.032, "change_eV": null}, {"band": "conduction", "at": "0.81 of the way from Γ to X", "from_the_edge_when_undoped_eV": 0.3, "change_eV": null}], "impurity_bands_in_the_gap": [{"mean_eV": 0.66, "range_eV": [0.15, 0.87], "filled_percent": 92, "on_the_dopant_percent": 12, "on_its_neighbours_percent": 37, "can_hold_electrons": 2}], "energies_looked_at_eV": [-1.0, 2.5]}, "agreement": "At the undoped lattice the gap narrows in r²SCAN and TASK."}, "run_times": ["PBEsol relaxation of a doped cell in VASP, 6 runs (64 atoms): 195 to 356 s each on 8 vCPUs (AMD EPYC).", "r²SCAN relaxation of a doped cell in VASP, 2 runs (64 atoms): 558 to 688 s each on 16 vCPUs (AMD EPYC).", "r²SCAN relaxation of a doped cell in VASP, 3 runs (64 to 128 atoms): 448 to 576 s each on 32 vCPUs (Intel Xeon).", "r²SCAN bands of the doped cell in VASP, 2 runs (128 atoms): 741 to 2,487 s each on 32 vCPUs (AMD EPYC, Intel Xeon).", "r²SCAN stress of the doped cell in VASP (128 atoms): 3,164 s on 32 vCPUs (Intel Xeon).", "r²SCAN stress of the undoped cell in VASP (128 atoms): 1,614 s on 32 vCPUs (Intel Xeon).", "r²SCAN bands of the undoped cell in VASP (128 atoms): 1,245 s on 32 vCPUs (Intel Xeon).", "TASK bands of the doped cell in VASP (128 atoms): 2,117 s on 32 vCPUs (AMD EPYC).", "TASK bands of the undoped cell in VASP (128 atoms): 1,408 s on 32 vCPUs (AMD EPYC).", "LAK bands of the doped cell in VASP (128 atoms): 1,529 s on 32 vCPUs (AMD EPYC).", "LAK bands of the undoped cell in VASP (128 atoms): 1,302 s on 32 vCPUs (AMD EPYC).", "HSE06 bands of the doped cell in VASP (128 atoms): 13,572 s on 32 vCPUs (AMD EPYC).", "HSE06 bands of the undoped cell in VASP (128 atoms): 13,638 s on 32 vCPUs (AMD EPYC).", "HSE06 bands of the undoped cell with carriers in a uniform background in VASP (128 atoms): 14,187 s on 32 vCPUs (AMD EPYC)."]}